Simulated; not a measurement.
{"formula": "PdAu2Zn8", "space_group": "Imm2", "property": "Mössbauer parameters", "of": {"nucleus": "197Au"}, "method": {"name": "r²SCAN", "program": "dft", "known_error": "Those of linear gold(I) were 11 to 38% too small, and those of square-planar gold(III) up to 1.9 mm/s off, most of all where the measured one is near zero."}, "notes": ["Spin–orbit coupling is left out, which can move the gradients at and beside Au. In our tests it moved some heavy elements' by next to nothing, and Bi's in Bi₂Se₃ by over half.", "Where the asymmetry is near 1, the signs and Vzz's axis say little.", "The line was fitted to shifts from −1.47 to +2.45 mm/s, so one outside that range may be further off."], "values": {"sites": {"Au": {"isomer_shift_mm_per_s": null, "quadrupole_splitting_mm_per_s": 1.45, "Vzz_1e21_V_per_m2": 11.9, "asymmetry": 0.98}}}, "structure": {"cell": {"a": 4.187, "b": 12.259, "c": 6.51}, "sites": [["Pd", "2a", 0, 0, 0], ["Au", "4d", 0, 0.3519, 0.0535], ["Zn", "2a", 0, 0, 0.5819], ["Zn", "2b", 0, 0.5, 0.7721], ["Zn", "4d", 0, 0.16, 0.2689], ["Zn", "4d", 0, 0.1916, 0.7827], ["Zn", "4d", 0, 0.3745, 0.4656]], "relaxed_in": "r²SCAN", "starting_structure": "a calculated one from the Alexandria database"}, "ground_state": {"method": "r²SCAN", "program": "dft", "energy_above_hull_meV_per_atom": 54, "magnetic_order": "none"}, "notes_on_the_results": {"notes": ["The parameters are for atoms at rest. Velocities are for the γ ray of 77.3 keV. The splitting has the sign of eQVzz, for the ground level's tabulated quadrupole moment Q of +547 mb (Stone, IAEA, INDC(NDS)-0833, 2021).", "At Au the isomer shift comes out as +3.41 mm/s.", "At Au the asymmetry is so near 1 that the quadrupole splitting and Vzz have no sign.", "By Löwdin's projections in the DFT code, Au's d orbitals hold 9.77 electrons, and dxy + dx²−y² − (dxz + dyz)/2 − dz² is −0.03, with z along the axis of Vzz. These counts move charge from anions to cations, so they compare only between sites with like neighbours, and to about 0.03 electron. A positive imbalance makes Vzz more positive, but uneven p orbitals, which aren't counted, often outweigh it.", "The isomer shift is against a source in Pt, from the density at the nucleus by a straight line that is fitted to the measured shifts of 12 sites. It misses those by nearly a fifth of their range, so the shift isn't given as a value.", "The remaining notes are on the crystal's structure and ground state.", "The crystal's relaxation began in space group C2 with 11 atoms in the primitive cell, and ended within 0.03 Å of the higher symmetry of space group Imm2."]}, "run_times": {"this_property": ["r²SCAN single point with electric field gradients (11 atoms, 1,152 k-points): 4.2 min on 4 vCPUs (Intel Xeon).", "r²SCAN single point with electric field gradients on a coarser k-mesh as a check (11 atoms, 512 k-points): 28 s on 4 vCPUs (AMD EPYC).", "r²SCAN single point (11 atoms, 512 k-points): 37 s on 16 vCPUs (Intel Xeon).", "Together these used 28 vCPU-minutes."]}}